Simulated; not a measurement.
{"formula": "Cs3LiTi7O16", "space_group": "P1", "property": "point defect", "of": {"defect": "F on O's site", "site": ["O", "1a", 0.1521, 0.4391, 0.2325]}, "method": {"name": "HSE06 supercell at one k-point, with the atoms held where r²SCAN left them after a search in PBEsol, and corrected for its size", "program": "VASP 6.6.1, with our DFT code for the band gap and the permittivities, and pydefect 0.10.1 for the correction"}, "notes": ["Only the nearest neighbours are listed, so longer bonds may be left out.", "In such a compound of Ti, HSE06's gap may be too wide as well as too narrow, and the levels' depths err with it.", "The remaining notes are on the crystal's structure and ground state.", "In a wide-gap oxide of Ti, V, Nb, Ta, Mo or W, the gap in r²SCAN is typically 0 to 15% below the measured edge of absorption, by our tests."], "caution": "Some of these results are doubtful; see the notes after them.", "values": {"host_band_gap_eV": 4.56, "stable_charges": [1, 0], "further_charges_may_be_stable": true, "transition_levels": [{"charges": "+1/0", "above_valence_band_eV": 3.78, "below_conduction_band_eV": 0.78}]}, "structure": {"cell": {"a": 7.06, "b": 7.089, "c": 8.819, "alpha": 103.73, "beta": 89.93, "gamma": 114.7}, "sites": [["Cs", "1a", 0, 0, 0], ["Cs", "1a", 0.311, 0.6888, 1.0077], ["Cs", "1a", 0.6946, 0.318, 1.0157], ["Li", "1a", 0.0445, 0.6405, 0.3747], ["Ti", "1a", -0.0431, 0.3567, 0.6179], ["Ti", "1a", 0.2035, 0.0981, 0.6194], ["Ti", "1a", 0.285, 0.3971, 0.3735], ["Ti", "1a", 0.449, 0.8498, 0.6183], ["Ti", "1a", 0.5464, 0.145, 0.3906], ["Ti", "1a", 0.7107, 0.6037, 0.6191], ["Ti", "1a", 0.803, 0.8811, 0.3741], ["O", "1a", 0.0545, 0.1639, 0.4429], ["O", "1a", 0.1521, 0.4391, 0.2325], ["O", "1a", 0.0967, 0.272, 0.752], ["O", "1a", 0.2063, 0.5736, 0.5653], ["O", "1a", 0.3134, 0.9241, 0.4522], ["O", "1a", 0.3347, 1.0096, 0.7559], ["O", "1a", 0.3989, 0.2137, 0.2563], ["O", "1a", 0.4502, 0.3349, 0.5756], ["O", "1a", 0.5532, 0.6628, 0.4389], ["O", "1a", 0.6023, 0.7772, 0.7509], ["O", "1a", 0.6567, 0.9834, 0.2566], ["O", "1a", 0.6967, 0.0887, 0.5751], ["O", "1a", 0.7976, 0.4111, 0.4523], ["O", "1a", 0.8911, 0.7357, 0.233], ["O", "1a", 0.8667, 0.5418, 0.7556], ["O", "1a", 0.9388, 0.8413, 0.565]], "relaxed_in": "r²SCAN", "starting_structure": "a guess, made by putting other elements into another crystal's structure, and relaxing or resizing it with learned potentials"}, "ground_state": {"method": "r²SCAN", "program": "our DFT code", "energy_above_hull_meV_per_atom": 0, "magnetic_order": "none"}, "notes_on_the_results": {"notes": ["Charges from +1 to −1 were calculated, in a supercell of 81 atoms whose images lie 10.3 Å apart. There, at one mean-value k-point, away from Γ, VASP relaxed twelve defect structures with PBEsol, and then, with r²SCAN, the best at each charge that the defect held. A relaxation stops, often at its first step in the second functional, once it is predicted to gain under 4 meV more in the first or 8 meV in the second, and that gain is counted. One that runs out of steps may have up to 50 meV left. The size correction (after Kumagai and Oba) uses a static permittivity of 9 to 55 by axis. Of three sites it is on the one that is lowest at a charge of +1, by 0.36 and 0.50 eV in PBEsol. Its other charges were started only there, and on another site its levels may differ. Of the 16 sites that O has, only three were calculated.", "VASP then ran HSE06 on two of the defect's structures and on the perfect cell, with the atoms held. Those are the states that were stable in r²SCAN or might become so, and the hybrid hasn't tested any other charge. The valence-band top is the perfect cell's highest level, moved by r²SCAN's step from its k-point to the true top, and the gap of 4.6 eV is HSE06's by our DFT code.", "As the Fermi level rises through the gap, the defect's charge goes from +1 to 0. (+1/0) lies 3.78 eV above the valence-band top and 0.78 eV below the conduction-band bottom. No negative state was found to be stable in the gap (but no starting structure put a second electron into the first one's distortion).", "Counting from the valence-band top, the study from r²SCAN's energies, in the same gap, has (+1/0) at 3.68 eV. That study's energy at a charge of 0 isn't plain r²SCAN's, whose self-interaction tends to spread a carrier. The trapped electron's energy is taken from its orbital, as calculated in the same structure without that carrier.", "At a charge of +1, it has 1 Ti at 1.93 Å and 1 Li at 2.11 Å, where O had 1 Ti at 1.71 Å and 1 Li at 2.06 Å. At a charge of 0, with one unpaired electron and 91% of the atoms' spin on one Ti, it has 1 Ti at 2.00 Å, 1 Li at 2.06 Å and 1 Cs at 2.83 Å, where O had 1 Ti at 1.71 Å, 1 Li at 2.06 Å and 1 Cs at 2.88 Å.", "At a charge of 0, HSE06 leaves a force of 0.7 eV/Å, net of any in the perfect cell, on an atom, so that state might gain up to some tenths of an eV by relaxing. With self-interaction taken out, the study in r²SCAN traps an electron 0.88 eV from the conduction-band bottom, at a charge of 0. Methods can differ by half an eV or more on such a carrier, even on one structure.", "At a charge of −1 the extra electrons spread widely from each of the search's usual starting structures that settled in PBEsol, whose conduction band lies too low. So four distorted starting structures were relaxed again at a k-point where that band lies 0.06 eV higher. None gave a settled structure with those electrons localised in the gap. A DX centre isn't ruled out.", "The remaining notes are on the crystal's structure and ground state.", "The crystal's relaxation moved far from the starting structure."], "on_the_method": {"known_error": "Twenty donors' levels were 0.13 eV from measured ones on average, but the eight deeper than 0.1 eV were 0.3 off and the worst 1.2."}}, "run_times": {"this_property": ["Our DFT code, r²SCAN single point (27 atoms, 24 k-points): 28 s on 4 vCPUs (Intel Xeon).", "Our DFT code, HSE06 single point with band energies (27 atoms, 18 k-points, bands at 4 k-points): 3.1 min on 16 vCPUs (Intel Xeon).", "Our DFT code, r²SCAN single point with band energies (27 atoms, 48 k-points, bands at 4 k-points): 10 s on 16 vCPUs (AMD EPYC).", "Our DFT code, r²SCAN DFPT Γ-point phonons, permittivity and Born charges with their ground state (27 atoms, 24 k-points, further k-points of its own for the field's response): 76 s on 16 vCPUs (AMD EPYC).", "pydefect, finite-size charge corrections, 15 runs: 2 to 7 s each on 4 vCPUs (AMD EPYC), summing to 53 s.", "Its runs, timed or not, include those on the perfect crystal, and the semilocal search for the defect's structures."]}}